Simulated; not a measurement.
{"formula": "CH2N6O2", "space_group": "P-1", "property": "refractive index and optical absorption", "method": {"name": "r²SCAN+rVV10 by independent particles, moved to HSE06's gap, without excitons, local fields, phonons or spin–orbit coupling", "program": "dft", "known_error": "In our tests on three crystals of molecules or rare-gas atoms the refractive index was 6 to 9% too high, partly because their relaxed cells are denser than the measured ones."}, "notes": ["Local fields, which are strong in a molecule or a molecular ion, would lower the index most along its bonds, and can halve the birefringence, though they hardly changed a carbonate's.", "The onsets rest on HSE06's gap, which is too narrow in such crystals, and leave out excitons, which lower a real edge and so take back much of that error, or reverse it. In our two tests, that gap lay 0.3 and 0.4 eV above the measured edge of absorption.", "The remaining notes are on the crystal's structure and ground state.", "In a crystal of molecules, the gap in r²SCAN+rVV10 was typically 35 to 45% narrower than by G₀W₀ in our tests."], "values": {"refractive_index_at_long_wavelengths": 1.8, "electronic_permittivity": 3.23, "refractive_index_at_589_nm": 1.85, "refractive_index_at_589_nm_by_polarisation": {"at 27° from b": 1.59, "nearly perpendicular to the ab plane": 1.9, "at 18° from a": 2.03}, "birefringence_at_long_wavelengths": 0.403, "birefringence_at_589_nm": 0.44, "abbe_number": 22, "onset_of_direct_absorption_at_1_per_μm_eV": 4.71, "onset_above_band_gap_eV": 0.06, "onset_of_direct_absorption_at_10_per_μm_eV": 4.93, "direct_absorption_at_589_nm_per_μm": 0, "efficiency_of_an_ideal_solar_cell_0.5_μm_thick_by_direct_absorption_percent": 0.0}, "structure": {"cell": {"a": 7.058, "b": 7.686, "c": 9.678, "alpha": 74.1, "beta": 69.17, "gamma": 81.3}, "sites": [["C", "2i", 0.0523, 0.4912, 0.2242], ["C", "2i", 0.2973, -0.002, 0.7493], ["H", "2i", 0.1329, 0.8271, 0.9372], ["H", "2i", 0.2037, 0.6516, 0.2792], ["H", "2i", 0.3492, 0.537, 0.1367], ["H", "2i", 0.361, 0.8926, 0.9425], ["O", "2i", 0.1522, 0.2418, 0.9628], ["O", "2i", 0.2609, 0.7893, 0.3829], ["O", "2i", 0.3653, 0.3719, 0.0111], ["O", "2i", 0.3988, 0.9612, 0.1589], ["N", "2i", 0.0281, 0.3807, 0.147], ["N", "2i", 0.1217, 0.4662, 0.6632], ["N", "2i", 0.145, 0.0016, 0.689], ["N", "2i", 0.1732, 0.096, 0.5577], ["N", "2i", 0.1741, 0.1738, 0.4411], ["N", "2i", 0.19, 0.3317, 0.0373], ["N", "2i", 0.2133, 0.5691, 0.2097], ["N", "2i", 0.2803, 0.5196, 0.6613], ["N", "2i", 0.2666, 0.8899, 0.8853], ["N", "2i", 0.4005, 0.8853, 0.2888], ["N", "2i", 0.4344, 0.5574, 0.6473], ["N", "2i", 0.4507, 0.1033, 0.6587]], "relaxed_in": "r²SCAN+rVV10", "starting_structure": "a measured one from the Crystallography Open Database"}, "ground_state": {"method": "r²SCAN+rVV10", "program": "dft", "energy_above_hull_meV_per_atom": 598, "magnetic_order": "none"}, "notes_on_the_results": {"notes": ["Every transition is moved up by 1.16 eV, which makes the least direct gap 4.70 eV, as in HSE06. The band gap in HSE06 is 4.65 eV, and without phonons nothing is absorbed between the two.", "The transition across r²SCAN+rVV10's least direct gap, at Γ, is weak: its Kane energy 2|p|²/m is 0.02 eV, as a mean over polarisations. The first transition at that point whose mean Kane energy is 1 eV or more lies 0.28 eV higher.", "Some polarisation reaches 1 per μm at 4.70 eV, and at 4.83 eV all of them do, a spread of 0.13 eV. The first polarisation lies at 50° from c and the last at 28° from b, 87° apart.", "Up to 12 eV, the mean ε₂, smoothed by 0.1 eV, has peaks of 7.6 at 5.4 eV, 4.2 at 6.9 eV, 3.8 at 7.9 eV and 1.8 at 9.0 eV.", "The remaining notes are on the crystal's structure and ground state.", "Its volume ends 7% smaller than in the measured structure from which it began. The calculation leaves out thermal and zero-point expansion."]}, "run_times": {"this_property": ["HSE06 single point with band energies (44 atoms, 12 k-points, bands at 4 k-points): 25 s on 16 vCPUs (AMD EPYC).", "r²SCAN+rVV10 single point with independent-particle optics (44 atoms, 45 k-points, 207 bands, k·p interpolation between the k-points): 41 s on 16 vCPUs (AMD EPYC).", "r²SCAN+rVV10 single point with independent-particle optics (44 atoms, 45 k-points, 1 k-point for the optics, 69 empty bands): 28 s on 16 vCPUs (AMD EPYC).", "Together these used 25 vCPU-minutes."]}}